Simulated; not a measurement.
{"formula": "NaY(CO3)F2", "space_group": "Pnma", "property": "elastic stiffness", "method": {"name": "r²SCAN, from the stresses under strains of about 1% with the atoms relaxed, at 0 K", "program": "dft", "known_error": "In our tests of r²SCAN on semiconductors and insulators without moments, the bulk modulus was typically 6% from the measured one (167 crystals), and the shear modulus 4%, mostly too high (57)."}, "notes": ["The constants are the independent ones, in Voigt's notation, with x along a and y in the plane of a and b.", "The first three moduli are a polycrystal's, as Hill's means of Reuss's and Voigt's bounds, and they give the sound speeds and the Debye temperature. The hydrostatic bulk modulus is a single crystal's, in the limit of zero pressure. The minimum conductivity is Cahill's estimate of what vibrations alone would carry in the same solid fully disordered, at high temperature, and isn't the crystal's.", "An elastically stable crystal can still have unstable vibrations.", "The remaining notes are on the crystal's structure and ground state.", "The gap in r²SCAN is typically 20 to 30% too narrow, by our tests."], "caution": "Some of these results are doubtful; see the notes after them.", "values": {"bulk_modulus_GPa": 76.4, "shear_modulus_GPa": 30.0, "young_modulus_GPa": 79.6, "poisson_ratio": 0.33, "elastically_stable": true, "elastic_constants_GPa": {"C11": 248, "C12": 24.8, "C13": 41.5, "C22": 137, "C23": 25.8, "C33": 144, "C44": 16.5, "C55": 34.8, "C66": 7.1}, "density_g_per_cm3": 3.47, "hydrostatic_bulk_modulus_GPa": 73.5, "bulk_modulus_bounds_GPa": [73.5, 79.2], "shear_modulus_bounds_GPa": [19.2, 40.8], "universal_anisotropy_index": 5.7, "bulk_over_shear_modulus": 2.54, "young_moduli_along_x_y_z_GPa": [233, 131, 133], "linear_compressibilities_along_x_y_z_per_TPa": [2.59, 5.85, 5.15], "longitudinal_sound_speed_km_per_s": 5.79, "transverse_sound_speed_km_per_s": 2.94, "mean_sound_speed_km_per_s": 3.3, "debye_temperature_K": 422, "minimum_lattice_thermal_conductivity_W_per_m_K": 1.2}, "structure": {"cell": {"a": 6.309, "b": 6.955, "c": 9.157}, "sites": [["Na", "4c", 0.1699, 0.25, 0.2178], ["Y", "4c", 0.0113, 0.25, 0.5773], ["C", "4c", 0.4579, 0.25, 0.5585], ["O", "4c", 0.1571, 0.25, 0.9567], ["O", "4c", 0.3346, 0.25, 0.447], ["O", "4c", 0.3672, 0.25, 0.6858], ["F", "8d", 0.0437, 0.5605, 0.6307]], "relaxed_in": "r²SCAN", "starting_structure": "a measured one from the Crystallography Open Database"}, "ground_state": {"method": "r²SCAN", "program": "dft", "energy_above_hull_meV_per_atom": 0, "magnetic_order": "none"}, "notes_on_the_results": {"notes": ["The crystal is so anisotropic that its polycrystal's shear modulus, and what follows from that, is only a rough guide."]}, "run_times": {"this_property": ["r²SCAN relaxation in a fixed cell for the elastic constants, 7 runs (32 atoms, 54 k-points): from 19 s (2 steps) to 49 s (5 steps) on 16 vCPUs (Intel Xeon), summing to 3.9 min."]}}